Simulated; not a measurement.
{"formula": "YAlGeO5", "space_group": "Pbam", "property": "Seebeck coefficient against doping and temperature", "of": {"carriers": "electrons"}, "method": {"name": "Boltzmann equation at a constant relaxation time, on HSE06's bands with spin–orbit coupling, as our own script fitted them to its levels and r²SCAN's", "program": "The DFT code and BoltzTraP2 26.3.1", "known_error": "In our only tests with gaps over 1 eV in r²SCAN, on three oxides and TiCoSb, whose gaps reach 2.2 eV, it fell short of all 14 measured coefficients, typically by a third."}, "notes": ["BoltzTraP2 interpolated the bands from 109 k-points that symmetry leaves distinct, and misses further points near the edges by about 4 meV.", "Each mass is that of one parabolic band with as many electrons and the same conductivity or Seebeck coefficient.", "The values without an axis are for grains of all orientations side by side.", "While one sign of carrier conducts, the coefficient depends on how the relaxation time changes with energy, and not on its length. The second set of values has scattering in proportion to the density of states, which in doped crystals missed measurements by more, nearly always falling short, and sometimes had the wrong sign.", "The highest power factor is sought among the dopings of 10¹⁷ to 10²¹ per cm³ that give the coefficient the carriers' own sign, and leave the Fermi level within 0.5 eV of the gap.", "Doping only moves the Fermi level in the static crystal's bands, which is crude at 10²¹ per cm³. Phonon drag and polarons are left out, and whether the crystal can be so doped or so heated isn't calculated.", "The remaining notes are on the crystal's structure and ground state.", "The gap in r²SCAN is typically 20 to 30% too narrow, by our tests."], "caution": "Some of these results are doubtful; see the notes after them.", "structure": {"cell": {"a": 7.242, "b": 8.335, "c": 5.611}, "sites": [["Y", "4g", 0.1427, 0.3261, 0], ["Al", "4e", 0, 0, 0.2497], ["Ge", "4h", 0.1194, 0.6441, 0.5], ["O", "4f", 0, 0.5, 0.2861], ["O", "4g", 0.1614, 0.0534, 0], ["O", "4h", 0.1542, 0.0693, 0.5], ["O", "8i", 0.1058, 0.7875, 0.2545]], "relaxed_in": "r²SCAN", "starting_structure": "a calculated one from the Materials Project"}, "values": {"net_doping_per_cm3": [1e+18, 1e+19, 1e+20, 1e+21], "seebeck_coefficient_microvolt_per_K": {"300 K": [-398, -209, -67, null], "600 K": [-490, -295, -122, null], "900 K": [-545, -348, -166, null]}, "seebeck_coefficient_with_scattering_by_density_of_states_microvolt_per_K": {"300 K": [-347, -163, -39, null], "600 K": [-436, -243, -78, null], "900 K": [-487, -291, -111, null]}, "seebeck_coefficient_by_axis_microvolt_per_K": {"a": {"300 K": [-399, -209, -67, null], "600 K": [-490, -294, -122, null], "900 K": [-544, -348, -165, null]}, "b": {"300 K": [-398, -208, -66, null], "600 K": [-489, -294, -121, null], "900 K": [-543, -346, -163, null]}, "c": {"300 K": [-399, -209, -67, null], "600 K": [-491, -296, -124, null], "900 K": [-547, -351, -169, null]}}, "conductivity_over_relaxation_time_1e18_per_ohm_m_s": {"300 K": [0.057, 0.56, 5.2, null], "600 K": [0.053, 0.53, 4.9, null], "900 K": [0.05, 0.49, 4.6, null]}, "conductivity_over_relaxation_time_by_axis_1e18_per_ohm_m_s": {"a": {"300 K": [0.053, 0.52, 4.8, null], "600 K": [0.05, 0.49, 4.6, null], "900 K": [0.046, 0.46, 4.3, null]}, "b": {"300 K": [0.056, 0.55, 5.0, null], "600 K": [0.052, 0.52, 4.8, null], "900 K": [0.048, 0.48, 4.5, null]}, "c": {"300 K": [0.062, 0.61, 5.7, null], "600 K": [0.058, 0.58, 5.4, null], "900 K": [0.055, 0.54, 5.1, null]}}, "fermi_level_above_the_conduction_band_bottom_eV": {"300 K": [-0.05, 0.02, 0.15, null], "600 K": [-0.17, -0.04, 0.13, null], "900 K": [-0.3, -0.12, 0.1, null]}, "conductivity_mass_in_electron_masses": {"300 K": [0.5, 0.5, 0.55, null], "600 K": [0.53, 0.53, 0.57, null], "900 K": [0.57, 0.57, 0.61, null]}, "seebeck_mass_in_electron_masses": {"300 K": [0.48, 0.48, 0.49, null], "600 K": [0.49, 0.49, 0.5, null], "900 K": [0.5, 0.5, 0.51, null]}, "highest_power_factor_over_relaxation_time_1e10_W_per_m_K2_s": {"300 K": 2.8, "600 K": 7.5, "900 K": 13}, "doping_at_that_power_factor_per_cm3": {"300 K": 3e+19, "600 K": 8e+19, "900 K": 1e+20}, "seebeck_coefficient_at_that_power_factor_microvolt_per_K": {"300 K": -137, "600 K": -139, "900 K": -143}, "gap_of_these_bands_eV": 5.94}, "ground_state": {"method": "r²SCAN", "program": "dft", "energy_above_hull_meV_per_atom": 0, "magnetic_order": "none"}, "notes_on_the_results": {"notes": ["The bands are r²SCAN's, corrected by a fit to HSE06's own levels at 36 k-points. Near the edges the fit misses a point that is left out of it by about 6 meV, on average.", "The bands have a gap of 5.94 eV, against a gap of 4.83 eV in r²SCAN with spin–orbit coupling.", "Within 0.3 eV of their bottom, the conduction bands have minima at Γ (one valley). Near the valence band's top the fit misses one of HSE06's own levels by 26 meV.", "A null Seebeck coefficient at one doping is where the Fermi level would lie over 0.5 eV beyond the gap, which wasn't calculated."]}, "run_times": {"this_property": ["r²SCAN+SOC single point with band energies, 6 runs (32 atoms, 24 k-points): from 16 s (bands at 4 k-points) to 53 s (bands at 63 k-points) on 16 vCPUs (AMD EPYC), summing to 2.9 min.", "Gaussian-process model of a hybrid's correction to the bands, 3 runs: 1 s each on 4 vCPUs (AMD EPYC), summing to 3 s.", "HSE06+SOC single point with band energies, 5 runs (32 atoms, 12 k-points, bands at 6 k-points, light settings): 65 to 75 s each on 32 vCPUs (AMD EPYC), summing to 5.8 min.", "BoltzTraP2, band interpolation and Boltzmann transport (32 atoms, 22 bands, 109 irreducible k-points): 5 s on 4 vCPUs (AMD EPYC).", "BoltzTraP2, band interpolation and search for valleys (32 atoms, 22 bands, 109 irreducible k-points): 2 s on 4 vCPUs (AMD EPYC).", "Together these used 3.9 vCPU-hours."]}}